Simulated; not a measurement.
{"formula": "AgMnSnSe4", "space_group": "Imma", "property": "band gap", "method": {"name": "HSE06, without phonons or spin–orbit coupling", "program": "dft", "known_error": "In our tests HSE06 left no gap in two magnets that are measured to have one of about 1 eV or more."}, "notes": ["The calculation keeps the crystal's symmetry, so it could miss a gap that needs orbitals or charges to order, or atoms to pair.", "The remaining notes are on the crystal's structure and ground state.", "Without a U, r²SCAN can turn an insulating sulfide or selenide with moments into a metal, as r²SCAN did GaV₄S₈ in our tests, though most such metals had no gap in HSE06 either.", "r²SCAN can give a metal moments that are too large, or that the real one lacks, and can choose the wrong order."], "values": {"band_gap_eV": 0.0}, "structure": {"cell": {"a": 7.796, "b": 8.001, "c": 10.918}, "sites": [["Ag", "4e", 0, 0.25, 0.6419], ["Mn", "4c", 0.25, 0.25, 0.25], ["Sn", "4a", 0, 0, 0], ["Se", "8h", 0, 0.0304, 0.2452], ["Se", "8i", 0.2399, 0.25, 0.0118]], "relaxed_in": "r²SCAN", "starting_structure": "a calculated one from the Alexandria database"}, "ground_state": {"method": "r²SCAN", "program": "dft", "energy_above_hull_meV_per_atom": 10, "band_gap_eV": 0.0, "band_gap_with_spin_orbit_eV": 0.0, "magnetic_order": "ferromagnetic"}, "notes_on_the_results": {"notes": ["It isn't counted as a half-metal in HSE06: the minority spin has a gap of 0.42 eV, but the Fermi level lies at or beyond its upper edge."]}, "run_times": {"this_property": ["HSE06 single point with band energies (14 atoms, 48 k-points, bands at 7 k-points, spin-polarised): 13 min on 16 vCPUs (AMD EPYC).", "HSE06 single point with band energies (14 atoms, 48 k-points, bands at 7 k-points, spin-polarised): 5.7 min on 32 vCPUs (AMD EPYC).", "PBEsol+U single point, 2 runs (14 atoms, 2×2×2 k-mesh, spin-polarised): 12 s each on 4 vCPUs (AMD EPYC).", "PBEsol+U search for the lowest filling of the orbitals (14 atoms, 2×2×2 k-mesh, spin-polarised, light settings): 14 s on 4 vCPUs (AMD EPYC).", "Together these used 6.6 vCPU-hours."]}}